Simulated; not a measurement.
{"formula": "Ca2PdF6", "space_group": "Cmce", "property": "Seebeck coefficient against doping and temperature", "of": {"carriers": "holes"}, "method": {"name": "Boltzmann equation at a constant relaxation time, on HSE06's bands with spin–orbit coupling, as our own script fitted them to its levels and r²SCAN's", "program": "The DFT code and BoltzTraP2 26.3.1", "known_error": "In our only tests with gaps over 1 eV in r²SCAN, on three oxides and TiCoSb, whose gaps reach 2.2 eV, it fell short of all 14 measured coefficients, typically by a third. Our checks add no k-points between the lines that a note describes, so a value can occasionally be off by several times what they show, above all where many bands cross near an edge, as in a supercell."}, "notes": ["Each mass is that of one parabolic band with as many holes and the same conductivity or Seebeck coefficient.", "The values without an axis are for grains of all orientations side by side.", "While one sign of carrier conducts, the coefficient depends on how the relaxation time changes with energy, and not on its length. The second set of values has scattering in proportion to the density of states, which in doped crystals missed measurements by more, nearly always falling short, and sometimes had the wrong sign.", "Doping only moves the Fermi level in the static crystal's bands, which is crude at 10²¹ per cm³. Phonon drag and polarons are left out, and whether the crystal can be so doped or so heated isn't calculated.", "The remaining notes are on the crystal's structure and ground state.", "In our tests on compounds of Rh, Ir, Pd, Pt or Au with oxygen or a halogen, the gap in r²SCAN was typically 30 to 50% narrower than HSE06's, which may itself be too wide."], "caution": "Some of these results are doubtful; see the notes after them.", "values": {"net_doping_per_cm3": [1e+18, 1e+19, 1e+20, 1e+21], "seebeck_coefficient_microvolt_per_K": {"300 K": [799, 601, 402, 201], "600 K": [821, 622, 423, 220], "900 K": [827, 629, 430, 227]}, "seebeck_coefficient_with_scattering_by_density_of_states_microvolt_per_K": {"300 K": [757, 558, 360, 159], "600 K": [799, 600, 402, 199], "900 K": [813, 614, 415, 212]}, "seebeck_coefficient_by_axis_microvolt_per_K": {"a": {"300 K": [null, null, null, null], "600 K": [null, null, null, null], "900 K": [null, null, null, null]}, "b": {"300 K": [797, 599, 400, 199], "600 K": [820, 621, 422, 219], "900 K": [827, 628, 429, 226]}, "c": {"300 K": [798, 600, 401, 200], "600 K": [820, 622, 423, 220], "900 K": [827, 628, 429, 226]}}, "conductivity_over_relaxation_time_1e18_per_ohm_m_s": {"300 K": [0.0005, 0.005, 0.05, 0.45], "600 K": [0.00022, 0.0022, 0.022, 0.2], "900 K": [0.00014, 0.0014, 0.014, 0.13]}, "conductivity_over_relaxation_time_by_axis_1e18_per_ohm_m_s": {"a": {"300 K": [null, null, null, null], "600 K": [null, null, null, null], "900 K": [null, null, null, null]}, "b": {"300 K": [0.0004, 0.004, 0.039, 0.35], "600 K": [0.00017, 0.0017, 0.017, 0.16], "900 K": [0.00011, 0.0011, 0.011, 0.1]}, "c": {"300 K": [0.00043, 0.0043, 0.043, 0.38], "600 K": [0.00019, 0.0019, 0.019, 0.17], "900 K": [0.00012, 0.0012, 0.012, 0.11]}}, "fermi_level_below_the_valence_band_top_eV": {"300 K": [-0.21, -0.15, -0.09, -0.02], "600 K": [-0.45, -0.34, -0.22, -0.09], "900 K": [-0.7, -0.53, -0.35, -0.16]}, "conductivity_mass_in_electron_masses": {"300 K": [56, 56, 57, 63], "600 K": [130, 130, 130, 140], "900 K": [200, 200, 200, 220]}, "seebeck_mass_in_electron_masses": {"300 K": [11, 11, 11, 9.7], "600 K": [6.3, 6.3, 6.2, 5.7], "900 K": [4.4, 4.4, 4.4, 4.0]}, "highest_power_factor_over_relaxation_time_1e10_W_per_m_K2_s": {"300 K": 1.8, "600 K": 0.98, "900 K": 0.66}, "doping_at_that_power_factor_per_cm3": {"300 K": 1e+21, "600 K": 1e+21, "900 K": 1e+21}, "seebeck_coefficient_at_that_power_factor_microvolt_per_K": {"300 K": 201, "600 K": 220, "900 K": 227}, "gap_of_these_bands_eV": 3.76}, "structure": {"cell": {"a": 16.101, "b": 5.49, "c": 5.481}, "sites": [["Ca", "8d", 0.3332, 0, 0], ["Pd", "4a", 0, 0, 0], ["F", "8e", 0.25, 0.2357, 0.25], ["F", "16g", 0.0902, 0.1743, 0.8245]], "relaxed_in": "r²SCAN", "starting_structure": "a guess, made by putting other elements into another crystal's structure, and relaxing or resizing it with learned potentials"}, "ground_state": {"method": "r²SCAN", "program": "dft", "energy_above_hull_meV_per_atom": 10, "magnetic_order": "none"}, "notes_on_the_results": {"notes": ["The holes are so heavy that they may hop rather than move in bands, which the calculation assumes.", "The bands are r²SCAN's, corrected by a fit to HSE06's own levels at 38 k-points. Near the edges the fit misses a point that is left out of it by about 7 meV, on average.", "The bands have a gap of 3.76 eV, against a gap of 1.80 eV in r²SCAN with spin–orbit coupling.", "Within 0.3 eV of their top, the valence bands have maxima at the zone-boundary point k = (1, 0, 0) (one valley) and at Γ (one valley, 0.03 eV lower). Here k is in the reciprocal axes of the conventional cell. Valleys with a barrier of under 15 meV between them count as one. Where two bands cross, the interpolation can make the crossing look like a valley.", "The sums count the calculated bands' states within 1.2 eV of the band edges, with BoltzTraP2's limit on the Fermi function's argument (fd._FD_XMAX) set to 60. For the second set, our script finds the mean squared velocity at each energy in bins of 0.005 meV, on up to eight randomly shifted k-meshes.", "BoltzTraP2 interpolated the bands from 150 k-points that symmetry leaves distinct, and misses further points near the edges by about 1 meV. The crystal's lattice planes lie up to 8.1 Å apart, so each k-point near a band edge was put on a line of 16 across the zone, at right angles to those planes. As a check, the sums were repeated with lines of half as many, and with a Fourier series that is smoother from one line to the next, each time with other random shifts. That changes the given tables of Seebeck coefficients and conductivities by 5% or less, with a coefficient's size taken as at least 86 μV/K and at most 500. Any that it changes by over 5%, or doesn't give, is null, as is an axis's coefficient wherever its conductivity is. So is any mass or power factor that rests on one, or itself changes by over 10%, or whose best doping isn't settled.", "The highest power factor is sought among the dopings of 10¹⁷ to 10²¹ per cm³ that give the coefficient the carriers' own sign, and leave the Fermi level within 0.5 eV of the gap. At 300, 600 and 900 K it is still rising at one of those limits."]}, "run_times": {"this_property": ["r²SCAN+SOC single point with band energies, 4 runs (18 atoms, 36 k-points): from 22 s (bands at 8 k-points) to 48 s (bands at 40 k-points) on 16 vCPUs (Intel Xeon), summing to 2.4 min.", "Gaussian-process model of a hybrid's correction to the bands, 3 runs: 1 to 2 s each on 4 vCPUs (AMD EPYC), summing to 4 s.", "HSE06+SOC single point with band energies, 4 runs (18 atoms, 3×3×3 k-mesh, light settings): from 43 s (bands at 6 k-points) to 2.5 min (bands at 9 k-points) on 32 vCPUs, summing to 5.2 min.", "r²SCAN+SOC single point with band energies, 2 runs (18 atoms, 36 k-points, bands at 57 k-points): 31 to 45 s each on 16 vCPUs (Intel Xeon).", "BoltzTraP2, band interpolation and Boltzmann transport, 3 runs (18 atoms, 10 bands): from 10 s to 15 s (both of those: 150 irreducible k-points) on 4 vCPUs (AMD EPYC), summing to 35 s.", "BoltzTraP2, band interpolation and search for valleys (18 atoms, 10 bands, 42 irreducible k-points): 2 s on 4 vCPUs (AMD EPYC).", "Together these used 3.8 vCPU-hours."]}}